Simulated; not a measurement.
{"formula": "Sm3Au3Bi4", "space_group": "I-43d", "property": "point defect", "of": {"defect": "Zr on Sm's site"}, "method": {"name": "r²SCAN+rVV10 supercell at one k-point, searched from several starting structures in PBEsol, corrected for its size, and set against HSE06's band edges", "program": "VASP 6.6.1, with our DFT code for the band edges and the permittivity, and pydefect 0.10.1 for the correction"}, "notes": ["Charges from +1 to −1 were calculated, in a supercell of 60 atoms whose images lie 10.1 Å apart. There, at one mean-value k-point, away from Γ, VASP relaxed ten defect structures with PBEsol, and then, with r²SCAN+rVV10, the best at each charge that the defect held. A relaxation stops, often at its first step in the second functional, once it is predicted to gain under 4 meV more in the first or 8 meV in the second, and that gain is counted. One that runs out of steps may have up to 50 meV left. The size correction (after Kumagai and Oba) uses a static permittivity of 36.", "Only the nearest neighbours are listed, so longer bonds may be left out.", "The remaining notes are on the crystal's structure and ground state.", "Sm is calculated as trivalent, with its 4f electrons held in the core, so their moment and levels are left out. Its PAW file is pslibrary's, regenerated with an added f projector that was set by agreement with VASP.", "Sm's empty 4f level may really lie below the conduction band, and narrow the gap.", "Without spin–orbit coupling, the gap in r²SCAN+rVV10 of a compound of Pb, Bi or Po can be far wider than the real one, as it is in PbTe and Bi₂Te₃."], "caution": "Some of these results are doubtful; see the notes after them.", "values": {"host_band_gap_eV": 0.77, "stable_charges": [1, 0], "transition_levels": [{"charges": "+1/0", "above_valence_band_eV": 0.77, "below_conduction_band_eV": 0.0, "kind": "shallow donor"}], "formation_energy_with_fermi_level_at_valence_band_top_eV": {"+1": 0.32, "0": 1.09}, "formation_energy_with_fermi_level_in_mid_gap_eV": 0.7, "growth_for_these_energies": {"favours_the_defect": "most", "chemical_potentials_from_elements_at_0_K_eV": {"Zr": -1.16, "Sm": -2.41}, "in_equilibrium_with": ["elemental Bi", "solid ZrAu₂ from the Materials Project", "solid ZrBi₂ from the Materials Project"]}}, "structure": {"cell": {"a": 10.136}, "sites": [["Sm", "12a", 0.375, 0, 0.25], ["Au", "12b", 0.875, 0, 0.25], ["Bi", "16c", 0.0896, 0.0896, 0.0896]], "relaxed_in": "r²SCAN+rVV10", "starting_structure": "a calculated one from the Materials Project"}, "ground_state": {"method": "r²SCAN+rVV10", "program": "our DFT code", "energy_above_hull_meV_per_atom": 0, "magnetic_order_without_4f_moments": "none"}, "notes_on_the_results": {"notes": ["Aligned by the mean electrostatic potential, HSE06's valence-band top lies 0.11 eV below r²SCAN+rVV10's, and its conduction-band bottom 0.07 eV above r²SCAN+rVV10's, whose gap is 0.59 eV with the supercell's settings. Spin–orbit coupling is left out, and may narrow that gap by up to about 1 eV. The 4f electrons of Sm are held in the core, so any band edge, level or trapping that they would bring is left out. Unless it is said below, a deep level stays put while those edges move, so its depth changes by that edge's shift.", "The level (+1/0) is shallow: no deeper state of its electron was found by a search that began in PBEsol, and a hydrogen-like model with a calculated band mass of 0.2 free-electron masses binds it by under 0.01 eV.", "At a charge of +1, it has 4 Au at 2.95 to 3.00 Å and 8 Bi at 3.30 to 3.61 Å, where Sm had 4 Au at 3.10 Å and 8 Bi at 3.44 to 3.58 Å.", "Where Zr has a partly filled d or f shell, its levels are less sure, since r²SCAN misplaces such a shell. At a charge of −1 the extra electrons spread widely from each of the search's usual starting structures that settled in PBEsol, whose conduction band lies too low. So four distorted starting structures were relaxed again at a k-point where that band lies 0.17 eV higher. None gave a settled structure with those electrons localised in the gap. A DX centre isn't ruled out.", "The remaining notes are on the crystal's structure and ground state.", "A further run in VASP shows that spin–orbit coupling may open, close or invert a gap in the ground state."], "on_the_method": {"known_error": "Twenty donors' levels were 0.15 eV from measured ones on average, but the seven deeper than 0.1 eV were 0.4 off and the worst 1.4; formation energies were 0.5 eV off for Schottky and Frenkel pairs, nearly all in halides, and a like calculation of neutral oxygen vacancies was 0.8 eV off."}}, "run_times": {"this_property": ["Our DFT code, r²SCAN single point, 2 runs (20 atoms): 16 s (3×3×3 k-mesh) and 39 s (5×5×5 k-mesh) on 4 vCPUs (Intel Xeon).", "Our DFT code, r²SCAN single point with band energies, 2 runs (20 atoms, 4×4×4 k-mesh): 16 s (bands at 20 k-points) and 30 s (bands at 19 k-points) on 16 vCPUs (Intel Xeon).", "Our DFT code, r²SCAN single point with band energies (20 atoms, 32 k-points, bands at 4 k-points): 34 s on 4 vCPUs (Intel Xeon).", "Our DFT code, HSE06 single point with band energies (20 atoms, 3×3×3 k-mesh, bands at 1 k-point): 1.7 min on 16 vCPUs (AMD EPYC).", "Our DFT code, r²SCAN DFPT Γ-point phonons, permittivity and Born charges with their ground state (20 atoms, 5×5×5 k-mesh, 10×10×10 k-mesh for the field's response in a reduced basis): 19 min on 32 vCPUs (Intel Xeon).", "pydefect, finite-size charge corrections, 9 runs: 2 to 3 s each on 4 vCPUs (AMD EPYC), summing to 26 s.", "Its runs, timed or not, include those on the perfect crystal, and any on an element, but not those behind its hull of competing phases."]}}